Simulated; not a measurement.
{"formula": "Tl2ZnMnF6", "space_group": "Fm-3m", "property": "magnetocrystalline anisotropy and orbital moments", "method": {"name": "r²SCAN with spin–orbit coupling, by second variation with a local stand-in for r²SCAN's exchange–correlation kernel in the spins' response", "program": "dft", "known_error": "On insulators with first-row d³ or high-spin d⁵ ions in our tests, it missed the measured anisotropy by up to 0.35 meV per magnetic atom."}, "notes": ["The finest k-mesh has 256 points, with 162 empty bands and a smearing of 0.05 eV.", "The anisotropy is for 0 K, and includes the dipolar energy.", "The remaining notes are on the crystal's structure and ground state.", "In our tests on five chlorides and bromides, the gap in r²SCAN with a U was up to 1.5 eV too narrow. We have tested no fluoride, whose gap may be several eV too narrow.", "With spin–orbit coupling a gap in r²SCAN+U is usually too narrow, so it needn't be nearer the real one than the gap without.", "r²SCAN+U can choose the wrong magnetic order, or give one to a crystal that really has none."], "caution": "Some of these results are doubtful; see the notes after them.", "structure": {"cell": {"a": 8.362}, "sites": [["Tl", "8c", 0.25, 0.25, 0.25], ["Zn", "4a", 0, 0, 0], ["Mn", "4b", 0.5, 0.5, 0.5], ["F", "24e", 0.2451, 0, 0]], "relaxed_in": "r²SCAN+U (U = 1.7 eV on Mn)", "starting_structure": "a calculated one from the Alexandria database"}, "values": {"anisotropy_constant_MJ_per_m3": -0.036, "anisotropy_energy_meV_per_magnetic_atom": -0.033, "easy_plane_at_right_angles_to": "c", "direction_is_clear_of_the_known_error": false}, "ground_state": {"method": "r²SCAN+U", "program": "dft", "energy_above_hull_meV_per_atom": 0, "magnetic_order": "antiferromagnetic"}, "notes_on_the_results": {"notes": ["In the calculated order, spins are opposed in 2/3 of the Mn–Mn pairs at 5.91 Å and in none at 8.36 Å. The real crystal's pattern can be another.", "Spin–orbit coupling is added to the collinear state by second variation. In r²SCAN the spin moments within atomic spheres are Mn ±4.25, F ±0.03 μB. This calculation leaves out the U, so its moments and gap differ from the ground state's. Without spin–orbit coupling, and on a rough k-mesh, the gap is about 2.7 eV.", "The spins come out lying in the plane at right angles to c. Along c they cost 0.0329 meV per magnetic atom more, so K = −0.0361 MJ/m³, to within about 0.0001 from the k-points and their smearing. K is less than semilocal functionals usually miss by in an insulator, so which direction is easier isn't settled. The order has less symmetry than the crystal, and this is for the domain whose spins are reversed by the shortest step along [011] and kept by that along [110].", "In meV per magnetic atom, the energy along a less that along c is made of −0.0029 from spin–orbit coupling in second variation and −0.0300 from the dipolar fields of every atom's moment, an anion's too (without a sample's shape). Half the change in each element's spin–orbit energy is Tl −0.0010, Zn −0.0004, Mn −0.0018, F +0.0001. That splits what two elements cause together equally between them, and would add up to the first part if second order were exact.", "Orbital moments within atomic spheres are all under 0.002 μB."]}, "run_times": {"this_property": ["r²SCAN single point with force-theorem magnetic anisotropy (20 atoms, 32 k-points, spin-polarised): 87 s on 4 vCPUs (Intel Xeon).", "r²SCAN single point with force-theorem magnetic anisotropy (20 atoms, 32 k-points, 256-point k-mesh for the non-self-consistent bands, spin-polarised): 62 s on 16 vCPUs (Intel Xeon).", "pymatgen, Ewald sums of magnetic dipoles: 1 s on 4 vCPUs (AMD EPYC).", "Together these used 22 vCPU-minutes."]}}